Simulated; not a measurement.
{"formula": "Mn2Ti2O5Br2", "space_group": "I4/mmm", "property": "relaxed structure and formation energy", "method": {"name": "r²SCAN+U+rVV10 (U = 1.7 eV on Mn and 1.4 eV on Ti)", "program": "dft", "known_error": "On oxides and halides with a U in our tests, it missed measured formation enthalpies by 0.03 eV per atom and volumes by 2% on average. Its competing phases and elements may have used any of our builds. Put on one zero, their energies agreed within 0.13 meV per atom in nine of ten, but about one magnetic run in fifty ended in another state."}, "notes": ["A learned potential took the relaxation's first steps, and DFT finished it. No distortion of lower symmetry was looked for, except any that an order of spins or orbitals brings, so the crystal may be unstable against one.", "The hull is built from a list of measured and predicted phases of these elements, in the same method. Most of those were relaxed by a learned potential and then loosely by DFT, which in a few left the potential's cell as it was.", "The energies of the metals with a U, and of O₂, F₂ and Cl₂, each have a shift that is fitted to measured formation enthalpies.", "A label such as O1 counts that element's sites, in the structure's order.", "Our list of phases has no other structure of this formula, so none was compared.", "Its gap is called direct or indirect in the zone of the magnetic cell, which is twice as large as the crystal's primitive cell and folds its bands.", "In our tests on oxides of divalent Mn or Ni, the gap in r²SCAN with a U was mostly too narrow, by up to 1.8 eV.", "r²SCAN+U+rVV10 can choose the wrong magnetic order, or give one to a crystal that really has none."], "values": {"formation_energy_eV_per_atom": -2.437, "energy_above_hull_meV_per_atom": 102, "band_gap_eV": 2.31, "gap_is_direct": false, "least_direct_gap_eV": 2.46, "density_g_per_cm3": 4.23, "volume_Å3_per_atom": 15.89, "magnetic_order": "antiferromagnetic", "kind_of_order_is_decided_in_this_method": true, "net_moment_μB_per_formula_unit": 0.0, "dimensions_of_bonding": 2, "is_polar": false, "nearest_neighbours_Å": {"Ti–O": 1.8, "Mn–O": 2.25, "Mn–Br": 2.94}, "neighbours": {"Mn": "4 O at 2.25 Å and 4 Br at 2.94 Å [MnO₄Br₄ square antiprism]", "Ti": "5 O (1 at 1.80 and 4 at 1.92 Å) [TiO₅ square pyramid]", "O1": "2 Ti at 1.80 Å (180° apart)", "O2": "2 Ti at 1.92 Å (147° apart) and 2 Mn at 2.25 Å", "Br": "4 Mn at 2.94 Å"}, "shortest_distances_of_other_pairs_Å": {"Mn–Ti": 3.19, "Ti–Ti": 3.6, "Mn–Mn": 3.68}, "lowest_mixture_of_other_formulas": [{"formula": "MnTiO3", "space_group": "R-3", "share_of_atoms": 0.455, "formation_energy_eV_per_atom": -2.845, "structure_is_from": "the Materials Project"}, {"formula": "MnBr2", "space_group": "P-3m1", "share_of_atoms": 0.273, "formation_energy_eV_per_atom": -1.259, "structure_is_from": "the Materials Project"}, {"formula": "TiO2", "space_group": "Pbcn", "share_of_atoms": 0.273, "formation_energy_eV_per_atom": -3.308, "structure_is_from": "the Materials Project"}], "energy_above_that_mixture_meV_per_atom": 102}, "structure": {"cell": {"a": 3.679, "c": 25.834}, "sites": [["Mn", "4e", 0, 0, 0.3591], ["Ti", "4e", 0, 0, 0.0696], ["O", "2a", 0, 0, 0], ["O", "8g", 0, 0.5, 0.091], ["Br", "4e", 0, 0, 0.194]], "relaxed_in": "r²SCAN+U+rVV10 (U = 1.7 eV on Mn and 1.4 eV on Ti)", "before_relaxation": {"source": "a calculated one from the Alexandria database", "space_group": "I4/mmm", "cell": {"a": 3.718, "c": 27.417}, "sites": [["Mn", "4e", 0, 0, 0.3658], ["Ti", "4e", 0, 0, 0.0661], ["O", "2a", 0, 0, 0], ["O", "8g", 0, 0.5, 0.0862], ["Br", "4e", 0, 0, 0.1855]]}}, "notes_on_the_results": {"notes": ["Through its 4 O and 4 Br, Mn shares faces with 4 Mn, edges with 4 Ti, and corners with 4 Mn. Through its 5 O, Ti shares edges with 4 Mn, and corners with 5 Ti (Ti–O–Ti 147 to 180°).", "The strongest bonds, judged by their lengths, form layers, and the shortest contact between those is Br–Br at 3.89 Å.", "The formation energy is relative to Mn's fitted energy, Ti's fitted energy, O₂'s fitted energy and solid Br₂.", "The TiO₂ in the mixture lies 5 meV per atom below its usual form, which is in space group P4_2/mnm (COD 9001681).", "Occupations of the d shells' natural orbitals, out of 1 for each spin, with U = 1.7 eV on Mn and 1.4 eV on Ti: Mn, majority 1.00 × 3, 0.99 × 2 and minority 0.07, 0.06 × 2, 0.05, 0.02; Ti, 0.29, 0.26, 0.20 × 2, 0.15 in both spins."]}, "run_times": {"relaxation_and_ground_state": ["The learned potential PET-OMat, first guess at the structure, which DFT may not use (11 atoms): 7 s on 4 vCPUs (AMD EPYC).", "r²SCAN+U+rVV10 single point, 9 runs (spin-polarised): from 7 s (11 atoms, 49 k-points, light settings) to 25 s (22 atoms, 32 k-points, light settings) on 4 vCPUs (Intel Xeon), summing to 2.5 min.", "r²SCAN+U+rVV10 single point, 2 runs (22 atoms, 36 k-points, spin-polarised, light settings): 13 to 17 s each on 16 vCPUs (Intel Xeon).", "r²SCAN+U+rVV10 relaxation (11 atoms, 49 k-points, spin-polarised, 8 steps): 23 s on 4 vCPUs (Intel Xeon).", "r²SCAN+U+rVV10 relaxation, 2 runs (spin-polarised): 11 s (11 atoms, 200 k-points, 2 steps) and 24 s (22 atoms, 100 k-points, 4 steps) on 16 vCPUs (Intel Xeon).", "r²SCAN+U+rVV10 single point with band energies, 4 runs (22 atoms, 100 k-points, spin-polarised): from 17 s (bands at 11 k-points) to 53 s (bands at 76 k-points) on 16 vCPUs, summing to 2.0 min.", "Together these used 61 vCPU-minutes."]}}